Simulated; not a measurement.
{"formula": "YBi2", "space_group": "I4/mcm", "property": "orbital make-up of the electronic states", "method": {"name": "r²SCAN+rVV10, with Löwdin's projections of the states", "program": "our DFT code", "known_error": "In our tests on 61 crystals, our DFT code and VASP agreed within 0.05 eV on a centre and 1 point on a share nine times in ten, but another choice of orbitals often changes a share by 10 to 60% of itself, and typically moves a centre by 0.1 eV, or by 0.3 for an early metal's d and 0.7 for a metal's p."}, "notes": ["Our DFT code projects the states on free atoms' orbitals, made orthogonal by Löwdin's method, and our own script averages over energy, so counts and shares are approximate.", "A shell's centre is the mean energy of the middle 80% of its filled states, over all its element's atoms, and its marks are the means around their 10% and 90% points. Its count includes its share of the bonds, so a formally empty shell has one too.", "Energies are from the Fermi level, and states are counted down to −17 eV. A shell may have gaps between its marks, so its centre is a mean and needn't be a level. Weight in a distant band can pull a mark far out, and the centre too.", "Densities of states are of both spins, and are converged to about 5%, except beside narrow peaks and in dips. Those at the Fermi level are averaged over about 0.1 eV, so beside a steep edge they take in its tail.", "The rest of the states lies in shells that aren't named, such as most elements' outer s, or in no orbital, as between the atoms. Most metals' empty p shells aren't projected on, so their neighbours' counts and shares take in part of that weight.", "The d shell of Y is wide enough to take in part of the neighbours' states, so its weight in the filled states and at the Fermi level can be too high.", "These states are calculated without spin–orbit coupling, which would split Bi 6p."], "values": {"filled_shells": {"Y 4d": {"electrons_per_atom": 2.0, "centre_eV": null, "lower_mark_eV": null, "upper_mark_eV": -0.6}, "Bi 6s": {"electrons_per_atom": 1.7, "centre_eV": -10.68, "lower_mark_eV": -12.1, "upper_mark_eV": -7.6}, "Bi 6p": {"electrons_per_atom": 3.4, "centre_eV": -2.33, "lower_mark_eV": -4.9, "upper_mark_eV": -0.6}}, "states_at_the_fermi_level_per_eV_per_atom": 0.39, "mean_states_per_eV_per_atom_in_ranges_from_the_fermi_level": {"−1.5 to 0 eV": 0.7, "−0.3 to 0 eV": 0.53, "0 to 0.3 eV": 0.29, "0 to 1.5 eV": 0.32}, "shares_at_the_fermi_level_percent": {"Bi 6p": 69, "Y 4d": 23, "Bi 6s": 5, "the rest": 3}, "states_at_the_fermi_level_per_eV_per_atom_of_its_element": {"Y 4d": 0.27, "Bi 6s": 0.028, "Bi 6p": 0.41}}, "structure": {"cell": {"a": 6.616, "c": 8.554}, "sites": [["Y", "4a", 0, 0, 0.25], ["Bi", "8h", 0.1677, 0.6677, 0]], "relaxed_in": "r²SCAN+rVV10", "starting_structure": "a calculated one from the Alexandria database"}, "ground_state": {"method": "r²SCAN+rVV10", "program": "our DFT code", "energy_above_hull_meV_per_atom": 112, "magnetic_order": "none"}, "notes_on_the_results": {"notes": ["Part of Y 4d lies far down, among the s bands, which pull its lower mark down to −8.5 eV, and can pull its centre too, which comes out at −2.26 eV, so neither is given as a value.", "Within 1.5 eV of the Fermi level the density of states, per eV and atom and averaged over about 0.1 eV, is highest (1.18) at −1.45 eV. It stays above half of that from −2.28 to −0.73 eV, which reaches beyond those 1.5 eV. Within 1.5 eV of the Fermi level it is lowest (0.19) at +0.35 eV.", "The remaining notes are on the crystal's structure and ground state.", "Another structure of this formula, one from Alexandria in space group Pnma, lies 32 meV per atom below the crystal.", "Spin–orbit coupling takes the ground state's density of states at the Fermi level from 0.39 to 0.49 per eV per atom."]}, "run_times": {"this_property": ["Our DFT code, r²SCAN+rVV10 single point with density of states (6 atoms, 8×8×8 k-mesh, 14×14×14 k-mesh for the density of states): 13 s on 16 vCPUs (Intel Xeon)."]}}